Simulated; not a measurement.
{"formula": "CaOsF6", "space_group": "R-3", "property": "relaxed structure and formation energy", "method": {"name": "r²SCAN", "program": "our DFT code", "known_error": "On oxides and halides in our tests, it missed measured formation enthalpies by 0.07 eV per atom and volumes by 1% on average. Its competing phases and elements may have used any of our builds. Put on one zero, their energies agreed within 0.13 meV per atom in nine of ten, but about one magnetic run in fifty ended in another state."}, "notes": ["The values with spin–orbit coupling rest on a further run, with no atom moved and the spins started along c. All the others leave it out. In our tests on six compounds, our DFT code and VASP differed by 0.01 eV per atom on average in the coupling's effect on the formation energy.", "The hull is built from a list of measured and predicted phases of these elements, in the same method. Most of those were relaxed by a learned potential and then loosely by DFT, which in a few left the potential's cell as it was.", "In our tests the cohesive energies of 22 transition metals missed by 0.4 eV per atom on average, and a compound carries its elements' errors in proportion.", "The formation energy is relative to fcc Ca, hcp Os and F₂ molecules.", "Our list of phases has no other structure of this formula, so none was compared.", "Its gap is called direct or indirect in the zone of the magnetic cell, which is twice as large as the crystal's primitive cell and folds its bands.", "The magnetic orders were compared without spin–orbit coupling, which is strong on Os, and can change which is lowest.", "r²SCAN can choose the wrong magnetic order, or give one to a crystal that really has none."], "caution": "Some of these results are doubtful; see the notes after them.", "values": {"formation_energy_eV_per_atom": -2.756, "energy_above_hull_meV_per_atom": 0, "cohesive_energy_eV_per_atom": 4.69, "band_gap_eV": 0.73, "gap_is_direct": false, "least_direct_gap_eV": 0.78, "density_g_per_cm3": 4.68, "volume_Å3_per_atom": 15.27, "magnetic_order": "antiferromagnetic", "kind_of_order_is_decided_in_this_method": false, "net_moment_μB_per_formula_unit": 0.0, "formation_energy_with_spin_orbit_eV_per_atom": -2.771, "band_gap_with_spin_orbit_eV": 0.74, "dimensions_of_bonding": 3, "is_polar": false, "nearest_neighbours_Å": {"Os–F": 1.95, "Ca–F": 2.26}, "neighbours": {"Ca": "6 F at 2.26 Å [CaF₆ octahedron]", "Os": "6 F at 1.95 Å [OsF₆ octahedron]", "F": "1 Os at 1.95 Å and 1 Ca at 2.26 Å"}, "shortest_distances_of_other_pairs_Å": {"Ca–Os": 3.96}, "lowest_mixture_of_other_formulas": [{"formula": "OsF5", "space_group": "P2_1/c", "share_of_atoms": 0.6, "formation_energy_eV_per_atom": -1.936, "structure_is_from": "the Materials Project"}, {"formula": "CaF2", "space_group": "Fm-3m", "share_of_atoms": 0.375, "formation_energy_eV_per_atom": -4.245, "structure_is_from": "the Materials Project"}, {"formula": "Os", "share_of_atoms": 0.025}], "energy_above_that_mixture_meV_per_atom": -3}, "structure": {"cell": {"a": 5.311, "c": 15.004}, "sites": [["Ca", "3a", 0, 0, 0], ["Os", "3b", 0, 0, 0.5], ["F", "18f", 0.0305, 0.3817, 0.2441]], "relaxed_in": "r²SCAN", "before_relaxation": {"source": "a calculated one, made by putting other elements into a structure from the Materials Project or the Crystallography Open Database and relaxing it with the learned potential PET-OMat", "space_group": "R-3", "cell": {"a": 5.827, "c": 14.695}, "sites": [["Ca", "3a", 0, 0, 0], ["Os", "3b", 0, 0, 0.5], ["F", "18f", 0.0254, 0.4422, 0.2443]]}}, "notes_on_the_results": {"notes": ["DFT reaches this structure both by itself and after a learned potential has taken the relaxation's first steps. No distortion of lower symmetry was looked for, except any that an order of spins or orbitals brings, so the crystal may be unstable against one.", "Through its 6 F, Ca shares corners with 6 Os. Through its 6 F, Os shares corners with 6 Ca.", "The magnetic order is undecided, since the lowest states are too close to rank with confidence.", "In its magnetic order, a distortion strains the crystal by up to 1.8% and shifts atoms by up to 0.04 Å, which is averaged out in the structure that is given. Before that averaging, Os has 6 F (2 at 1.93, 2 at 1.94 and 2 at 1.97 Å).", "Without a U, the gap in r²SCAN of a compound with moments on an open d shell can be several times too narrow.", "By the formula's charges, its Os has four 5d electrons, and in an octahedron spin–orbit coupling usually leaves such an ion with no moment (J = 0). So the real crystal may well have no moments on Os, and no order of them. In our tests K₂OsBr₆ and Ba₂YIrO₆ kept their moments even with the coupling, though both are really non-magnetic (Warzanowski et al., doi:10.1103/PhysRevB.108.125120, 2023; and Hammerath et al., arXiv:1707.06027, 2017)."]}, "run_times": {"relaxation_and_ground_state": ["The learned potential PET-MAD, first guess at the structure, which DFT may not use (8 atoms): 14 s on 4 vCPUs (AMD EPYC).", "Our DFT code, r²SCAN single point, 10 runs (spin-polarised): from 4 s (8 atoms, 5×5×5 k-mesh, light settings) to 21 s (8 atoms, 256 k-points, light settings) on 4 vCPUs, summing to 1.8 min.", "Our DFT code, r²SCAN single point (8 atoms, 9×9×9 k-mesh, spin-polarised): 11 s on 16 vCPUs (AMD EPYC).", "Our DFT code, r²SCAN relaxation, 3 runs (8 atoms, spin-polarised): from 23 s (7×7×7 k-mesh, 2 steps) to 99 s (7×7×7 k-mesh, 11 steps) on 4 vCPUs, summing to 2.8 min.", "Our DFT code, r²SCAN relaxation (8 atoms, 7×7×7 k-mesh, spin-polarised, 15 steps): 1.7 min on 16 vCPUs (AMD EPYC).", "Our DFT code, r²SCAN single point, 5 runs (light settings): from 4 s (8 atoms, 196 k-points) to 17 s (16 atoms, 64 k-points, spin-polarised) on 4 vCPUs, summing to 53 s.", "Our DFT code, r²SCAN single point, 6 runs (spin-polarised): from 9 s (8 atoms, 7×7×7 k-mesh) to 28 s (16 atoms, 168 k-points) on 16 vCPUs, summing to 88 s.", "Our DFT code, r²SCAN single point (32 atoms, 64 k-points, spin-polarised, light settings): 4 s on one H100 GPU.", "Our DFT code, r²SCAN relaxation, 2 runs (spin-polarised): 5 s (16 atoms, 80 k-points, 10 steps) and 7 s (8 atoms, 168 k-points, 16 steps) on one H100 GPU.", "Our DFT code, r²SCAN relaxation (16 atoms, 64 k-points, spin-polarised, 18 steps): 34 s on 16 vCPUs (AMD EPYC).", "Our DFT code, r²SCAN relaxation (16 atoms, 72 k-points, spin-polarised, 2 steps): 41 s on 4 vCPUs (Intel Xeon Platinum 8259CL).", "Our DFT code, r²SCAN single point with band energies (16 atoms, 168 k-points, bands at 275 k-points, spin-polarised): 79 s on 16 vCPUs (Intel Xeon).", "Our DFT code, r²SCAN single point with band energies, 2 runs (16 atoms, spin-polarised): 18 s (60 k-points, bands at 14 k-points) and 39 s (168 k-points, bands at 30 k-points) on 4 vCPUs (AMD EPYC 9R45).", "Our DFT code, r²SCAN+SOC single point with band energies (16 atoms, 60 k-points, bands at 14 k-points): 81 s on 16 vCPUs (AMD EPYC).", "Together these used 2.2 vCPU-hours and 16 s of an H100."]}}